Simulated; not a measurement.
{"formula": "La6Sn2Te3Se", "space_group": "C2/m", "property": "Bader charges", "method": {"name": "r²SCAN+rVV10, with Bader's analysis of the density", "program": "our DFT code", "known_error": "In our tests on over 100 crystals, our DFT code's and VASP's mean charges of an element differed by 0.01 e in the median, and by about 0.3 e at most, in perchlorates, where our DFT code's match a calculation with all the electrons."}, "notes": ["Sites are numbered by element in the order of the structure's list, and are given only where an element's atoms differ by 0.05 e or more.", "A Bader charge is not an oxidation state: in a salt it's usually smaller, and in an alloy it also counts how the atoms share the space.", "Our own script averages the atoms' charges, and gives any maximum of the density on a bond between two like atoms of a non-metal or metalloid to those atoms.", "Electrons between the atoms, as in an electride, count as an atom's unless the density has a maximum there.", "The values leave out spin–orbit coupling."], "structure": {"cell": {"a": 19.919, "b": 4.571, "c": 9.117, "beta": 103.69}, "sites": [["La", "4i", 0.162, 0, 0.5873], ["La", "4i", 0.1689, 0, 0.0773], ["La", "4i", 0.4977, 0, 0.2605], ["Sn", "4i", 0.3353, 0, 0.1707], ["Te", "2a", 0, 0, 0], ["Te", "4i", 0.333, 0, 0.6658], ["Se", "2c", 0, 0, 0.5]], "relaxed_in": "r²SCAN+rVV10", "starting_structure": "a calculated one from the Alexandria database"}, "values": {"mean_charges_e": {"La": 1.53, "Sn": -1.8, "Te": -1.38, "Se": -1.48}, "charges_of_unlike_sites_e": {"La1": 1.53, "La2": 1.51, "La3": 1.56}, "mean_basin_volumes_Å3": {"La": 24.8, "Sn": 43.9, "Te": 43.5, "Se": 35.9}}, "ground_state": {"method": "r²SCAN+rVV10", "program": "our DFT code", "energy_above_hull_meV_per_atom": 19, "magnetic_order": "none"}, "run_times": {"this_property": ["Our DFT code, r²SCAN+rVV10 single point with Bader charges (12 atoms, 240 k-points): 31 s on 16 vCPUs (AMD EPYC)."]}}